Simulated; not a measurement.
{"formula": "Tb2Ge2O7", "space_group": "P4_12_12", "property": "refractive index and optical absorption", "method": {"name": "r²SCAN by independent particles, moved to HSE06's gap, without excitons, local fields, phonons or spin–orbit coupling", "program": "our DFT code", "known_error": "We have no test with 4f electrons held in the core, and in our tests on 54 other crystals with direct gaps over 1.2 eV, it missed the refractive index measured below the gap by 3% on average."}, "notes": ["The 4f electrons of Tb are held in the core, so every transition from or to them is missing, and the real crystal can absorb light below these onsets.", "The remaining notes are on the crystal's structure and ground state.", "Tb is calculated as trivalent, with its 4f electrons held in the core, so their moment and levels are left out. Its PAW file is pslibrary's, regenerated with an added f projector that was set by agreement with VASP.", "Tb's filled 4f level can really lie above the anions' bands, and narrow the gap greatly.", "The gap in r²SCAN is usually too narrow, unless a real 4f level lies inside it."], "values": {"refractive_index_at_long_wavelengths": 1.82, "electronic_permittivity": 3.32, "refractive_index_at_589_nm": 1.84, "refractive_index_at_589_nm_by_polarisation": {"across c": 1.85, "along c": 1.83}, "birefringence_at_long_wavelengths": 0.019, "birefringence_at_589_nm": 0.02, "abbe_number": 52, "onset_of_direct_absorption_at_1_per_μm_eV": 5.77, "onset_above_band_gap_eV": 0.02, "onset_of_direct_absorption_at_10_per_μm_eV": 6.66, "direct_absorption_at_589_nm_per_μm": 0, "efficiency_of_an_ideal_solar_cell_0.5_μm_thick_by_direct_absorption_percent": 0.0}, "structure": {"cell": {"a": 6.834, "c": 12.456}, "sites": [["Tb", "8b", 0.1246, 0.352, 0.1149], ["Ge", "8b", 0.0994, 0.1533, 0.63], ["O", "4a", 0.8038, 0.8038, 0], ["O", "8b", 0.0301, 0.0764, 0.874], ["O", "8b", 0.0626, 0.6621, 0.1783], ["O", "8b", 0.1431, 0.314, 0.2953]], "relaxed_in": "r²SCAN", "starting_structure": "a calculated one from the Materials Project"}, "ground_state": {"method": "r²SCAN", "program": "our DFT code", "energy_above_hull_meV_per_atom": 0, "magnetic_order_without_4f_moments": "none"}, "notes_on_the_results": {"notes": ["Every transition is moved up by 1.13 eV, which makes the least direct gap 5.75 eV, as in HSE06. That is also its band gap.", "The transition across r²SCAN's least direct gap, at Γ, is allowed: its Kane energy 2|p|²/m is 3.20 eV, as a mean over polarisations (2.5 across c and 4.6 along c). That is summed over the 4 transitions within about 0.03 eV of the lowest.", "The polarisations' onsets lie close together: their spread, from where one reaches 1 per μm to where all do, is 0.02 eV.", "Up to 13 eV, the mean ε₂, smoothed by 0.1 eV, has peaks of 4.6 at 9.9 eV and 4.3 at 11.2 eV.", "The onsets share the error of HSE06's gap. In our tests on crystals other than halides to which it gave 4 to 6 eV, HSE06 missed 14 measured band gaps by 0.4 eV on average, nearly always too narrow, and 28 edges of absorption by as much, either way."]}, "run_times": {"this_property": ["Our DFT code, HSE06 single point with band energies (44 atoms, 8 k-points, bands at 3 k-points): 4.2 min on 16 vCPUs (AMD EPYC).", "Our DFT code, r²SCAN single point with independent-particle optics (44 atoms, 36 k-points, 18-point k-mesh for the optics, 351 bands, k·p interpolation between the k-points): 4.0 min on 4 vCPUs (AMD EPYC).", "Our DFT code, r²SCAN single point with independent-particle optics (44 atoms, 36 k-points, 1 k-point for the optics, 121 empty bands): 2.7 min on 4 vCPUs (AMD EPYC).", "Together these used 93 vCPU-minutes."]}}